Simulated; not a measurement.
{"formula": "Co5Pt4", "space_group": "I4/mmm", "property": "plasma frequency and Fermi velocity", "method": {"name": "r²SCAN", "program": "The DFT code and BoltzTraP2 26.3.1", "known_error": "In our tests on 28 metals, its plasma frequencies missed the measured ones by 13% in the median and were mostly too high, most of all in the magnets Fe and FeSn, at 1.7 and 2.6 times the measured."}, "notes": ["BoltzTraP2 interpolated the bands from 210 irreducible k-points. The sums over the Fermi surface are at 300 K, without spin–orbit coupling. The plasma frequency is Drude's, unscreened. All electrons are taken to have one mean free path λ, which isn't calculated. Correlations that make electrons heavier are left out.", "These are the figures of the magnetic order that is given, and can change much with that order.", "The remaining notes are on the crystal's structure and ground state.", "r²SCAN puts the magnetic metals Cr, Fe and Co too low in energy beside many of their compounds, so one that has been made can seem unstable, most of all where that element is among its competing phases.", "r²SCAN can give a metal moments that are too large, or that the real one lacks, and can choose the wrong order."], "values": {"plasma_frequency_eV": 5.55, "rms_fermi_velocity_1e5_m_per_s": 4.48, "resistivity_times_mean_free_path_1e-16_ohm_m2": 10.2, "lowest_plasma_frequency_eV": 5.41, "highest_plasma_frequency_eV": 5.82, "resistivity_times_mean_free_path_along_best_axis_1e-16_ohm_m2": 8.09, "resistivity_times_mean_free_path_along_worst_axis_1e-16_ohm_m2": 11.7, "spin_polarisation_of_current_percent": 65}, "structure": {"cell": {"a": 7.86, "c": 3.794}, "sites": [["Co", "2a", 0, 0, 0], ["Co", "8h", 0.3431, 0.3431, 0], ["Pt", "8i", 0.3201, 0, 0]], "relaxed_in": "r²SCAN", "starting_structure": "a calculated one from the Alexandria database"}, "ground_state": {"method": "r²SCAN", "program": "dft", "energy_above_hull_meV_per_atom": 22, "magnetic_order": "ferromagnetic"}, "notes_on_the_results": {"notes": ["The plasma frequency is 5.41 eV in the ab plane and 5.82 along c, with a root mean square of 5.55.", "The resistivity times λ is 11.7 × 10⁻¹⁶ Ω m² in the ab plane and 8.09 along c, with a harmonic mean of 10.2.", "The mean plasma frequency is 5.04 eV for the majority spin and 2.33 eV for the minority spin, which add in squares. In these sums the two spins have 0.12 and 0.64 states per eV and atom, with root-mean-square velocities of 10.2 and 2.05 × 10⁵ m/s. With one relaxation time, the current's spin polarisation is 65%, in favour of the majority spin."]}, "run_times": {"this_property": ["r²SCAN single point with band energies, 3 runs (9 atoms, 1,029 k-points, spin-polarised): from 19 s (bands at 78 k-points) to 32 s (bands at 320 k-points) on 16 vCPUs (AMD EPYC), summing to 77 s.", "BoltzTraP2, band interpolation and Boltzmann transport, 2 runs (9 atoms, 17 bands): 35 s (78 irreducible k-points) and 40 s (210 irreducible k-points) on 4 vCPUs (AMD EPYC).", "Together these used 26 vCPU-minutes."]}}